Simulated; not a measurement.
{"formula": "InSb3S6", "space_group": "P2_1/m", "property": "surface energy and band edges", "of": {"face": "(1 0 0)", "terminations": ["S, with Sb at 0.87 Å beneath it as cut", "Sb, with S at 0.43 Å beneath it as cut"]}, "method": {"name": "r²SCAN+rVV10 on a slab, with HSE06 for the band edges that are marked so", "program": "dft", "known_error": "In our tests on ten faces, ionisation energies were on average 0.4 eV off in HSE06 and 0.8 in r²SCAN, and up to 1.1 and 1.7 too low (MgO), and seven faces' affinities 0.3 and 0.4 eV off on average, and up to 0.9 and 1.2; the surface energy is untested."}, "notes": ["The band edges are the crystal's own, and leave out the face's states in the gap, which either side may hold.", "Layers, chains or molecules can stay where the learned potential left them, with forces under the limit, so the outer atoms' moves are unsure.", "The cut breaks only long contacts, 2.2 Sb–S (3.00 Å) per nm², for the two new faces together.", "The slab's two sides differ, so its energy and stress are their means, and any pair of numbers is in the order of the terminations.", "The slab is bare and stoichiometric. A learned potential (PET-OMat) chose its cut and starting positions, from which r²SCAN+rVV10 relaxed it, with its middle held. A reconstruction may have been missed.", "The values leave out spin–orbit coupling.", "The remaining notes are on the crystal's structure and ground state.", "The gap in r²SCAN+rVV10 is typically 20 to 30% too narrow, by our tests."], "values": {"mean_surface_energy_J_per_m2": 0.21, "ionisation_energy_eV": [5.3, 5.13], "electron_affinity_eV": [4.0, 3.83], "ionisation_energy_hse06_eV": [5.51, 5.36], "electron_affinity_hse06_eV": [3.75, 3.61], "empty_surface_states_below_conduction_bottom_eV": 0.2, "mean_tensile_surface_stress_averaged_over_directions_N_per_m": -0.1, "outer_atoms_move_out_from_slab_middle_A": [{"S": -0.05}, {"Sb": -0.32}]}, "structure": {"cell": {"a": 12.281, "b": 3.746, "c": 12.401, "beta": 104.09}, "sites": [["In", "2e", 0.055, 0.25, 0.2737], ["Sb", "2e", 0.2428, 0.25, 0.5917], ["Sb", "2e", 0.5589, 0.25, 0.1437], ["Sb", "2e", 0.8386, 0.25, 0.9449], ["S", "2e", 0.0228, 0.25, 0.8869], ["S", "2e", 0.2344, 0.25, 0.1989], ["S", "2e", 0.2786, 0.25, 0.8033], ["S", "2e", 0.5981, 0.25, 0.9575], ["S", "2e", 0.6254, 0.25, 0.4225], ["S", "2e", 0.9477, 0.25, 0.5994]], "relaxed_in": "r²SCAN+rVV10", "starting_structure": "a calculated one from the Alexandria database", "slab": {"atoms": 40, "thickness_A": 23.8, "surface_cell": {"a": 3.75, "b": 12.4, "gamma": 90.0}}}, "ground_state": {"method": "r²SCAN+rVV10", "program": "dft", "energy_above_hull_meV_per_atom": 104, "magnetic_order": "none"}, "run_times": {"this_property": ["The learned potential PET-OMat, first guess at the structure, which DFT may not use (20 atoms): 10 s on 4 vCPUs (AMD EPYC).", "The learned potential PET-OMat, screening and relaxations of candidate slabs, 3 runs (at most 128 atoms): from 63 s (1 face) to 13 min (14 faces) on 16 vCPUs (AMD EPYC), summing to 16 min.", "r²SCAN+rVV10 relaxation in a fixed cell, 6 runs (10 k-points, cell with vacuum): from 17 s (20 atoms, 8 steps) to 2.6 min (60 atoms, 12 steps) on 16 vCPUs, summing to 5.8 min.", "r²SCAN+rVV10 single point, 5 runs (20 atoms): from 15 s (4 k-points, cell with vacuum) to 31 s (12 k-points, cell with vacuum) on 4 vCPUs (AMD EPYC), summing to 1.8 min.", "r²SCAN+rVV10 single point, 9 runs: from 5 s (20 atoms, 36 k-points) to 48 s (60 atoms, 12 k-points, cell with vacuum) on 16 vCPUs (AMD EPYC), summing to 3.6 min.", "r²SCAN+rVV10 single point with band energies, 4 runs: from 7 s (20 atoms, 36 k-points, bands at 1 k-point) to 1.7 min (60 atoms, 12 k-points, bands at 21 k-points, cell with vacuum) on 16 vCPUs (AMD EPYC), summing to 3.2 min.", "r²SCAN+rVV10 single point with band energies (20 atoms, 18 k-points, bands at 1 k-point): 16 s on 4 vCPUs (AMD EPYC).", "HSE06 single point with band energies (20 atoms, 36 k-points, bands at 4 k-points): 41 s on 32 vCPUs (AMD EPYC).", "HSE06 single point, 3 runs (4 k-points, cell with vacuum): from 23 s (20 atoms) to 88 s (40 atoms) on 16 vCPUs (AMD EPYC), summing to 2.4 min.", "Together these used 8.8 vCPU-hours.", "These runs were for 3 cuts of its faces together."]}}